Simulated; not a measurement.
{"step": "Ru(EtCp)(dmpd)* + O* → Ru(CH3C(CH)CHC(CH2)CH3)(EtCp)* + OH*", "covered_by": "O*, 8 in the cell, or 5.0 a nm²", "abbreviations": {"dmpd": "2,4-dimethylpentadienyl, C7H11", "EtCp": "ethylcyclopentadienyl, C7H9"}, "face": "Ru(0001)", "about": "Part of a network of reactions for the thermal atomic layer deposition of Ru on itself. The slab was cut from the crystal at rev-vdW-DF2's lattice (a = 2.711, c = 4.276 Å), and is 6.4 Å thick, with its lowest 50% of atoms held. In rev-vdW-DF2's tests of this slab with Cl, CO and an adatom, a finer k-mesh than the energies' moved an energy of adsorption by up to 0.01 eV (0.5%), a wider cell (where the site was the same) by 0.01 eV (0.6%), and more held layers by 0.07 eV (3.3%), where the percentages are of those energies' mean size.", "method": "Plane-wave PAW DFT in our DFT code. rev-vdW-DF2 made the structures and vibrations, from starts that learned potentials proposed, and r²SCAN+rVV10, optB88-vdW and RPBE are single points on those structures. optB88-vdW is close kin to rev-vdW-DF2, so their agreement shows little. RPBE has no dispersion, so it binds large fragments too weakly, to the slab and to each other. A star marks what is adsorbed. Energies are electronic, with no zero-point energy unless they say so. PET-MAD ran with D3 dispersion. The slab is Ru100, with its lowest 50 atoms held, in a cell of 1.59 nm² by 27.5 Å, with a dipole correction. Its k-mesh is 2×2 shifted for structures and 3×3 shifted for energies, which are extrapolated from a Gaussian smearing of 0.2 eV. Each energy had a search for lower electronic states. rev-vdW-DF2's also tested for a magnet, and the other methods have spin only where it found one. In a bond or a structure the slab's atoms are marked (s) and the layer's (l), and z is from the slab's highest atom under the layer alone. Atoms count as bonded within 1.22 times the sum of their covalent radii plus 0.1 Å, and hollows of different stacking aren't told apart. Wavenumbers are with the slab held still, so by the reduced mass the stretch of a bond to one of its atoms is too low, by up to about half where that atom is much the lighter. The layer is held still too, so the stretch of a heavy atom's bond to one of its light atoms can be several times too low. The layer's copies are spectators, and whatever the equation names is added to them. Every structure has that same count, which stay whole on the slab but are arranged anew, and its energy is taken against the layer alone, as its own search arranged it, which needn't be the lowest way. What is added can squeeze the spectators into the rest of a small cell, which can cost more than on a wide face at this coverage. Only a metal atom that is added, bare or in a complex, may bond to spectators, and not if one of its ligands is their like. Any other bond to one counts as another species, and so as another step. Whether such a layer would form, or last at a process's temperature, isn't tested here. Each reactant and product is at its lowest found, in a cell of its own with the whole layer. But Ru(EtCp)(dmpd)* was sought by landing the free molecule, so a lower form may lie behind a barrier. A path may pass through such a form, and the values still count from the given one.", "the_layer_alone_in_rev-vdW-DF2": {"copies_by_their_bonds": {"O to 3 Ru": 8}}, "search": "The learned potential PET-MAD began 18 scans and 40 guesses with the bonds half made, tried tops in 64 further arrangements of the spectators, and refined the lowest. DFT tried 3 of its lowest paths, and a lower one may exist. Moves between sites, of the spectators too, are taken to be faster than the step.", "known_errors": ["Against 15 barriers of small molecules on Ru, Rh, Ir and NiAl, derived from measurements (three are those of functionals that match molecular beams, one of them RPBE), the mean absolute error was 0.41 eV (46% of the mean size) in rev-vdW-DF2, 0.50 (55%) in r²SCAN+rVV10, 0.35 (39%) in optB88-vdW and 0.16 (18%) in RPBE. On average rev-vdW-DF2 put the 7 from the gas 0.56 eV (77%) too low, the 5 splittings on the surface 0.29 eV (31%) too low and the 3 recombinations 0.28 eV (22%) too high. In rev-vdW-DF2, 29 differences between them of over 0.2 eV (0.87 on average) were 58% off, and 86% had the right sign. So rev-vdW-DF2 missed our pass mark (0.2 eV and 25%, with differences under 50% off and 85% right in sign). RPBE met it. Trends between faces are barely tested. No measured case had a halogen, a precursor or a large ligand, or was on Mo or a silicide.", "In all 26 whole reactions that were checked against tabulated enthalpies (of metal halides, carbonyls and RuO₄), all four methods put the way from the gaseous precursor to the film too far uphill, by a mean 1.6 to 1.9 eV a molecule (47% to 57% of the mean size). Their spread doesn't show this error, and how it's shared among the steps is unknown.", "That check is of clean faces. Among spectators only two values were checked, water's binding among O on Ru and CO's barrier to burning among O on Rh (with 0.44 of a layer, against the measured 0.5), and the mean absolute error was 0.18 eV (20% of the mean size) in rev-vdW-DF2, 0.33 (37%) in r²SCAN+rVV10, 0.18 (21%) in optB88-vdW and 0.27 (30%) in RPBE. These are too few for a pass.", "A lower arrangement may exist. A fragment that is no step's reactant has seldom had such a start.", "Of 161 random states and tops on covered faces, a search twice as long from another seed found one lower by over 0.1 eV for 29 (18%), by 1.12 eV at most, and only a higher one for 25. It found one for 1 of the 2 that had none.", "In 14 random cases with no spin in the narrower cells, VASP's r²SCAN+rVV10 gave the saddles' heights over their two ends within 0.008 eV of this program's on average (1.0% of their mean size), and 0.04 eV at worst."], "outcome": "The top is a saddle that was converged on DFT's forces, with a negative curvature along its mode. DFT relaxations from its two sides gave the structures before and after it. Those could stop at 0.05 eV/Å, so either may be a shelf and no true minimum.", "top_above_the_reactants_eV": {"covered": {"rev-vdW-DF2": 1.22, "r²SCAN+rVV10": 1.28, "optB88-vdW": 1.33, "RPBE": 1.5, "range": "0.28 eV, 21% of their mean size (0.11 eV without RPBE)"}, "clean": {"rev-vdW-DF2": 1.08, "r²SCAN+rVV10": 1.16, "optB88-vdW": 1.1, "RPBE": 1.23}}, "rise_of_the_top_from_the_clean_face_eV": {"rev-vdW-DF2": 0.63, "r²SCAN+rVV10": 0.75, "optB88-vdW": 0.57, "RPBE": 0.62, "range": "0.18 eV, 28% of their mean size (0.18 eV without RPBE)", "signs": "agree"}, "rates": {"about": "By transition-state theory, at kT/h over the highest in free energy of the top and the two sides, with no tunnelling, diffusion or count of equivalent paths. Where two fragments meet, a constant is per site, and is to be multiplied by both coverages. The adsorbate's atoms vibrate harmonically on a rigid slab, with imaginary modes and those under 50 cm⁻¹ raised to that, which understates the entropy of what is loosely bound. They leave out the layer's own vibrations and the entropy of its arrangements. The products apart have no energy here, so no rise to them is counted.", "°C": [200, 300, 400], "forward": {"rev-vdW-DF2_zero_point_change_to_the_top_eV": -0.17, "rev-vdW-DF2_prefactor_over_the_top_at_300_°C_per_s": "4.7e+12", "log10_rate_constant_per_s": {"rev-vdW-DF2": [1.5, 3.5, 4.9], "r²SCAN+rVV10": [0.8, 2.9, 4.5], "optB88-vdW": [0.2, 2.5, 4.1], "RPBE": [-1.5, 1.0, 2.8], "range": [3.0, 2.5, 2.1], "range_without_RPBE": [1.3, 1.0, 0.8]}}}, "in_rev-vdW-DF2": {"apart": {"Ru(EtCp)(dmpd)*": "H to 1 Ru (×2)", "O*": "O to 3 Ru"}, "along_the_path": {"before": {"eV_against_the_top_on_the_structures_mesh": -0.6, "parting_C2–H3_Å": 1.15, "forming_H3–O36_Å": 2.03, "bonded": "C to 1 Ru; O to 3 Ru"}, "top": {"eV_against_the_top_on_the_structures_mesh": 0.0, "parting_C2–H3_Å": 1.53, "forming_H3–O36_Å": 1.27, "bonded": "C to 1 Ru (×2); H to 1 Ru; O to 3 Ru"}, "after": {"eV_against_the_top_on_the_structures_mesh": -0.57, "parting_C2–H3_Å": 2.79, "forming_H3–O36_Å": 1.02, "bonded": "C to 3 Ru; H to 1 Ru; O to 3 Ru"}}, "at_the_top": {"bonds_to_the_slab_Å": {"C2–Ru(s)": [2.17], "C13–Ru(s)": [2.5], "H14–Ru(s)": [1.95], "O36–Ru(s)": [2.04, 2.09, 2.13]}, "own_bonds_Å": {"Ru1–C2": 2.26, "Ru1–C5": 2.17, "C2–C5": 1.45, "C5–C6": 1.51, "Ru1–C10": 2.23, "C5–C10": 1.44, "Ru1–C12": 2.21, "C10–C12": 1.43, "Ru1–C13": 2.19, "C12–C13": 1.42, "C12–C16": 1.5, "C20–C24": 1.53, "Ru1–C27": 2.23, "C24–C27": 1.5, "Ru1–C28": 2.2, "C27–C28": 1.44, "Ru1–C30": 2.19, "C28–C30": 1.43, "Ru1–C32": 2.19, "C30–C32": 1.44, "Ru1–C34": 2.21, "C27–C34": 1.43, "C32–C34": 1.43}, "bader_charge_e": -0.45, "bader_charges_e": {"Ru1": 0.69, "C2": -0.38, "C5": -0.09, "C6": 0.02, "C10": -0.11, "C12": -0.06, "C13": -0.22, "C16": 0.03, "C20": 0.03, "C24": 0.07, "C27": -0.07, "C28": -0.11, "C30": -0.09, "C32": -0.1, "C34": -0.1, "O36": -0.95}, "work_function_eV": {"the_layer_alone": 5.69, "with_it": 4.02}, "wavenumbers_cm-1": "1346i 21 29 36 46 63 78 84 107 127 141 146 155 160 201 208 229 250 259 297 318 335 353 362 372 388 401 408 420 461 470 494 534 549 574 581 592 669 728 777 791 803 814 819 852 861 881 883 891 903 912 925 964 978 994 1004 1005 1011 1023 1026 1034 1037 1047 1114 1163 1200 1212 1215 1255 1267 1308 1318 1336 1349 1351 1354 1359 1363 1383 1386 1419 1423 1429 1433 1435 1446 1446 1452 1463 2730 2900 2900 2933 2940 2950 2979 2984 2990 3012 3019 3021 3034 3051 3082 3123 3126 3136 3147", "to_the_nearest_spectators_Å": ["O36–O(l) 2.81", "H17–O(l) 2.85", "H9–O(l) 3.06"], "structure_Å": "Ru1 0.00 0.00 3.84; C2 -1.27 0.57 2.07; H3 -0.87 -0.90 2.19; H4 -2.34 0.45 2.30; C5 -0.75 1.73 2.77; C6 -1.71 2.75 3.34; H7 -2.68 2.29 3.56; H8 -1.31 3.22 4.25; H9 -1.90 3.55 2.60; C10 0.64 1.97 3.00; H11 0.86 2.89 3.55; C12 1.73 1.04 2.94; C13 1.63 -0.27 2.39; H14 0.88 -0.57 1.62; H15 2.42 -0.98 2.61; C16 3.04 1.46 3.56; H17 3.65 1.97 2.79; H18 3.62 0.59 3.91; H19 2.90 2.17 4.40; C20 -2.83 -3.48 5.19; H21 -2.10 -4.07 5.77; H22 -3.42 -2.87 5.90; H23 -3.51 -4.17 4.69; C24 -2.13 -2.59 4.16; H25 -1.58 -3.22 3.44; H26 -2.88 -2.04 3.57; C27 -1.17 -1.64 4.81; C28 -1.50 -0.37 5.40; H29 -2.49 0.09 5.41; C30 -0.32 0.18 6.00; H31 -0.25 1.12 6.54; C32 0.76 -0.74 5.76; H33 1.79 -0.62 6.09; C34 0.22 -1.85 5.03; H35 0.78 -2.71 4.67; O36 -0.95 -1.82 1.31; Ru(s) -1.04 -0.12 0.02; Ru(s) 1.71 -0.19 -0.10; Ru(s) -2.39 -2.61 0.02; Ru(s) 0.29 -2.57 -0.12; O(l) -3.75 -1.68 1.18; O(l) 5.59 0.64 1.18; O(l) 0.20 5.27 1.17"}}, "notes": ["Some of the clean face's values are from a cell of another width."], "run_times": ["a search for a fragment's layers with the learned potential PET-MAD (137 atoms): 3,325 s on 16 vCPUs (AMD EPYC).", "anneals by molecular dynamics, and relaxations with a learned potential, and not DFT (108 atoms): 91 s on one shared H100.", "relaxations with a learned potential, and not DFT (108 atoms): 1 s on one shared H100.", "rev-vdW-DF2 relaxation of a slab in our DFT code, 4 runs (108 atoms): 76 to 169 s each on 16 vCPUs (AMD EPYC).", "rev-vdW-DF2 single point on a slab in our DFT code, with a search for lower electronic states, 3 runs (108 atoms): 48 to 780 s each on 16 vCPUs (AMD EPYC).", "a search for a fragment's poses with the learned potential PET-MAD (135 atoms): 786 s on 16 vCPUs (AMD EPYC).", "a search for a step's saddles with the learned potential PET-MAD, 2 runs (136 to 144 atoms): 1,784 to 2,343 s each on 16 vCPUs (AMD EPYC).", "a search for a fragment's poses among spectators with the learned potential PET-MAD (143 atoms): 370 s on 16 vCPUs (AMD EPYC).", "rev-vdW-DF2 search for a saddle and its ends in our DFT code, with the learned potential PET-MAD choosing the steps (144 atoms): 5,371 s on 16 vCPUs (AMD EPYC).", "r²SCAN+rVV10 single point on a slab in our DFT code, with a search for lower electronic states, 2 runs (108 to 144 atoms): 284 to 770 s each on 16 vCPUs (AMD EPYC).", "optB88-vdW single point on a slab in our DFT code, with a search for lower electronic states, 2 runs (108 to 144 atoms): 93 to 180 s each on 16 vCPUs (AMD EPYC).", "RPBE single point on a slab in our DFT code, with a search for lower electronic states, 2 runs (108 to 144 atoms): 75 to 134 s each on 16 vCPUs (AMD EPYC).", "a run of our DFT code that needed more memory (144 atoms): 543 s on 16 vCPUs (AMD EPYC).", "rev-vdW-DF2 single point on a slab in our DFT code, with a search for lower electronic states (144 atoms): 582 s on 32 vCPUs (AMD EPYC).", "rev-vdW-DF2 force constants of an adsorbate by finite differences in our DFT code, 6 runs (144 atoms): 1,783 to 2,209 s each on 16 vCPUs (AMD EPYC)."]}